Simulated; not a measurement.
{"formula": "LaCo2Sb2", "space_group": "P4/nmm", "property": "relaxed structure and formation energy", "method": {"name": "r²SCAN", "program": "dft", "known_error": "On magnetic metals in our tests, it missed measured formation enthalpies by 0.08 eV per atom and volumes by 2% on average. Its competing phases and elements may have used any of our builds. Put on one zero, their energies agreed within 0.13 meV per atom in nine of ten, but about one magnetic run in fifty ended in another state."}, "notes": ["A learned potential took the relaxation's first steps, and DFT finished it. No distortion of lower symmetry was looked for, except any that an order of spins or orbitals brings, so the crystal may be unstable against one.", "The values with spin–orbit coupling rest on a further run, with no atom moved and the spins started along c. All the others leave it out.", "The hull is built from a list of measured and predicted phases of these elements, in the same method. Most of those were relaxed by a learned potential and then loosely by DFT, which in a few left the potential's cell as it was.", "In our tests the cohesive energies of 22 transition metals missed by 0.4 eV per atom on average, and a compound carries its elements' errors in proportion.", "The states at the Fermi level are averaged over about 0.1 eV.", "A label such as Co1 counts that element's sites, in the structure's order.", "The formation energy is relative to double hcp La, ferromagnetic fcc Co (lower in r²SCAN than its usual form) and rhombohedral Sb.", "r²SCAN puts the magnetic metals Cr, Fe and Co too low in energy beside many of their compounds, so one that has been made can seem unstable, most of all where that element is among its competing phases. In our tests, the formation energies of CoSb, Co₂P, Zr₂Co, HfCo₂, FeGe, FeSi and Cr₃Si lay about 0.1 to 0.2 eV per atom above measured ones, but those of Pt's alloys with Cr or Fe (CrPt₃, FePt, FePt₃ and Fe₃Pt) lay about as far below.", "r²SCAN can give a metal moments that are too large, or that the real one lacks, and can choose the wrong order."], "caution": "Some of these results are doubtful; see the notes after them.", "values": {"formation_energy_eV_per_atom": -0.5, "energy_above_hull_meV_per_atom": 152, "cohesive_energy_eV_per_atom": 4.19, "band_gap_eV": 0.0, "states_at_fermi_level_per_eV_per_atom": 0.61, "unenhanced_sommerfeld_coefficient_mJ_per_K2_per_mol_of_atoms": 1.43, "density_g_per_cm3": 8.34, "volume_Å3_per_atom": 19.92, "magnetic_order": "ferromagnetic", "kind_of_order_is_decided_in_this_method": false, "net_moment_μB_per_formula_unit": 0.92, "formation_energy_with_spin_orbit_eV_per_atom": -0.498, "band_gap_with_spin_orbit_eV": 0.0, "states_at_fermi_level_with_spin_orbit_per_eV_per_atom": 0.61, "dimensions_of_bonding": 3, "is_polar": false, "nearest_neighbours_Å": {"Co–Sb": 2.52, "La–Co": 3.28}, "neighbours": {"La": "8 Co (4 at 3.28 and 4 at 3.46 Å) and 8 Sb (4 at 3.36 and 4 at 3.41 Å) [1 more Sb at 3.69 Å]", "Co1": "4 Sb at 2.58 Å, 4 Co at 3.16 Å and 4 La at 3.28 Å", "Co2": "5 Sb (4 at 2.52 and 1 at 2.53 Å) and 4 La at 3.46 Å", "Sb1": "4 Co at 2.52 Å, 4 Sb at 3.16 Å and 4 La at 3.41 Å", "Sb2": "5 Co (1 at 2.53 and 4 at 2.58 Å) and 4 La at 3.36 Å [1 more La at 3.69 Å]"}, "lowest_mixture_of_other_formulas": [{"formula": "LaSb", "space_group": "Fm-3m", "share_of_atoms": 0.4, "formation_energy_eV_per_atom": -1.534, "structure_is_from": "the Materials Project"}, {"formula": "Co", "share_of_atoms": 0.333}, {"formula": "CoSb3", "space_group": "Im-3", "share_of_atoms": 0.267, "formation_energy_eV_per_atom": -0.142, "structure_is_from": "the Materials Project"}], "energy_above_that_mixture_meV_per_atom": 152}, "structure": {"origin_choice": 2, "cell": {"a": 4.475, "c": 9.945}, "sites": [["La", "2c", 0.25, 0.25, 0.2418], ["Co", "2a", 0.75, 0.25, 0], ["Co", "2c", 0.25, 0.25, 0.6166], ["Sb", "2b", 0.75, 0.25, 0.5], ["Sb", "2c", 0.25, 0.25, 0.8708]], "relaxed_in": "r²SCAN", "before_relaxation": {"source": "a calculated one from the Open Quantum Materials Database", "space_group": "P4/nmm", "origin_choice": 2, "cell": {"a": 4.471, "c": 10.012}, "sites": [["La", "2c", 0.25, 0.25, 0.2435], ["Co", "2a", 0.75, 0.25, 0], ["Co", "2c", 0.25, 0.25, 0.6188], ["Sb", "2b", 0.75, 0.25, 0.5], ["Sb", "2c", 0.25, 0.25, 0.8706]]}}, "notes_on_the_results": {"notes": ["Another structure of this formula, one built by analogy in space group I4/mmm, lies 8 meV per atom above the crystal.", "The relaxed crystal is itself among the listed phases, one from OQMD.", "The magnetic order is undecided, since the lowest states are too close to rank with confidence."]}, "run_times": {"relaxation_and_ground_state": ["The learned potential PET-OMat, first guess at the structure, which DFT may not use (10 atoms): 11 s on 4 vCPUs (AMD EPYC).", "r²SCAN single point, 5 runs (10 atoms): from 17 s (256 k-points, light settings) to 53 s (256 k-points, spin-polarised, light settings) on 4 vCPUs (AMD EPYC), summing to 2.7 min.", "r²SCAN single point, 9 runs (spin-polarised): from 14 s (20 atoms, 128 k-points, light settings) to 78 s (40 atoms, 64 k-points, light settings) on 16 vCPUs (AMD EPYC), summing to 4.8 min.", "r²SCAN relaxation, 4 runs (spin-polarised): from 19 s (10 atoms, 196 k-points, 5 steps) to 45 s (20 atoms, 100 k-points, 6 steps) on 16 vCPUs (AMD EPYC), summing to 2.1 min.", "r²SCAN single point with band energies (10 atoms, 486 k-points, bands at 115 k-points, spin-polarised): 22 s on 16 vCPUs (AMD EPYC).", "r²SCAN single point with density of states (10 atoms, 147 k-points, 1,176-point k-mesh for the density of states, spin-polarised): 12 s on 16 vCPUs (AMD EPYC).", "r²SCAN+SOC single point with density of states (10 atoms, 147 k-points, 1,176-point k-mesh for the density of states): 55 s on 16 vCPUs (AMD EPYC).", "Together these used 2.4 vCPU-hours."]}}